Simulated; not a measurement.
{"material": "amorphous SiO₂/largely crystalline HfO₂ with an oxide layer of 50% Ca and 50% Sc", "family": "dipole layers between amorphous silica and largely crystalline hafnia", "design": {"dopant": "Sc", "codopant": "Ca", "share": 50}, "added_cations_1e14_per_cm2": {"Ca": 3.63, "Sc": 3.63}, "method": "Learned potentials made this structure. NEP89 quenched the two films, and PET-MAD relaxed them, and then, with every mass set to 25 u, melted the middle of the stack at 5000 K, held it at 3200 K for 4.5 ps, cooled it to 1400 K in 9 ps and then to 100 K, and relaxed it. r²SCAN at 500 eV (PAW, Γ point, dipole correction) then relaxed it for up to 12 steps, towards 0.12 eV/Å. Atoms tagged 0 stayed where the potentials put them, and those tagged 2 moved as one body. The undoped stacks' and crystalline oxides' values were calculated beforehand in the DFT code, with the same PAW files. A threshold shift is the vacuum step of a blank, which is the same stack with a layer of HfO₂, less this stack's.", "check_against_measurements": "This method missed its check: for six elements, differences between mean shifts were 0.32 V off, where 0.25 was allowed and predicting no change gives 0.44. That supports a large change's direction, and not its size. The other quantities are unchecked. No measured shift was compared for Ca. Measured with Sc alone, in other stacks: −0.05 V for a whole film of its oxide, with fixed charge taken out (Adachi et al., ECS Transactions 11(4), 157, 2007).", "limits": "There is no silicon channel, gate metal or fixed charge, and the layer was put at the interface by hand. The potentials have no explicit long-range electrostatics. PET-MAD's energies favour large dipoles more than r²SCAN's do, so it probably exaggerates differences between layers. The slab's free faces can set its gap. The melt's height is fixed by an assumed volume for each oxide, which the added thickness mostly repeats.", "note": "This is one small glass. Its step scatters from glass to glass by 0.6 to 1.2 V, depending on the layer, so only the mean of many is a prediction. A state's shares are as the DFT code divides it among the atoms, and another division would give other shares.", "zero_of_the_shifts": "The blank only adds HfO₂ to HfO₂, which should shift nothing, yet its vacuum step lies 0.26 ± 0.05 V from that of the stack with no layer, for an unknown cause. So the zero of these shifts is unsure by about that much, and those from the blank were mostly more negative than the measured ones.", "threshold_shift_of_all_cells_V": {"mean": -0.496, "standard_error": 0.076, "cells": 128, "mean_from_the_stack_with_no_layer": -0.231}, "r2SCAN": {"vacuum_step_hafnia_less_silica_eV": -1.282, "slab_gap_eV": 4.385, "highest_filled_state_shares": {"O": 0.95, "Si": 0.0, "Hf": 0.04, "Ca": 0.0, "Sc": 0.01}, "lowest_empty_state_shares": {"O": 0.41, "Si": 0.0, "Hf": 0.58, "Ca": 0.0, "Sc": 0.01}, "threshold_shift_V": -0.662, "largest_force_left_eV_per_angstrom": 0.114, "dopants": {"Ca": {"effective_coordination_number": 4.83, "oxygen_bond_angstrom": 2.37, "share_of_its_oxygens_on_Si": 0.35, "share_of_its_oxygens_on_Hf": 0.59}, "Sc": {"effective_coordination_number": 4.46, "oxygen_bond_angstrom": 2.034, "share_of_its_oxygens_on_Si": 0.55, "share_of_its_oxygens_on_Hf": 0.55}}, "Si_O_Si_bridges": 42, "oxygens_on_one_Si": 12, "O_O_bonds": 0}, "structure_from_the_learned_potentials": {"cell_angstrom": [10.5, 10.5, 29.0], "elements": "O O O O O Si Si O Si Si Si Si O O O O O O Si O O O Si O Si Si O Si Si O O O O O O Si O O O O Si O O O O Si Si Si O O O Si Si Si O O O O O O O Si O O O Si O O Si Si O O Hf Hf O Hf Hf O Hf O O O O O Hf O O O O Hf O O Hf Hf Hf Hf Hf O Hf O O Hf Hf O O O O O O O O Hf O O Hf O Hf O O O O O Hf O O Hf O O O O O Hf O O O O Hf O Hf O O O Hf O O O Ca Ca O Ca O O O O Sc Sc Sc O O Sc O Ca", "tags": "111000101010110100111100010011000101110011101011010100111101110001110000212121122211121111122121111122212111222222222221211111122122211121121222111111111111111111", "positions_angstrom": [[7.429, 0.332, 10.312], [1.167, 7.85, 9.919], [10.358, 9.468, 13.245], [3.056, 2.138, 5.537], [9.836, 2.84, 7.83], [6.588, 8.017, 8.787], [8.952, 8.774, 13.803], [6.633, 6.939, 7.582], [2.705, 8.229, 9.567], [5.746, 5.693, 7.094], [4.433, 2.952, 14.182], [9.728, 3.36, 6.276], [9.785, 9.859, 10.617], [4.669, 0.335, 11.472], [7.892, 8.933, 8.632], [3.454, 8.443, 10.973], [4.562, 0.267, 6.704], [6.863, 2.815, 7.77], [7.894, 7.079, 11.358], [1.508, 3.296, 11.976], [4.653, 2.83, 12.546], [6.65, 7.486, 10.339], [1.737, 2.535, 6.371], [1.404, 1.349, 7.447], [3.181, 6.99, 6.95], [0.215, 6.54, 10.076], [0.522, 5.616, 8.779], [4.098, 9.515, 7.571], [10.314, 0.02, 11.969], [5.353, 8.782, 12.813], [2.936, 9.624, 8.723], [5.341, 8.984, 8.46], [10.031, 4.957, 6.401], [1.343, 0.646, 11.953], [1.696, 6.51, 6.549], [1.629, 2.004, 11.04], [1.465, 5.307, 13.758], [9.804, 3.918, 13.092], [3.284, 7.019, 8.585], [5.412, 4.876, 8.456], [4.025, 9.384, 12.164], [0.511, 1.893, 9.909], [7.716, 5.881, 12.334], [1.871, 3.975, 7.139], [3.38, 1.816, 14.575], [6.883, 3.196, 6.175], [0.716, 4.581, 12.539], [9.675, 2.35, 13.652], [3.531, 8.483, 6.448], [0.528, 1.994, 14.477], [0.426, 2.668, 5.415], [2.519, 5.182, 15.009], [5.512, 3.273, 8.57], [0.095, 1.511, 8.402], [9.187, 6.994, 10.336], [8.119, 8.485, 12.383], [8.607, 2.444, 14.852], [0.588, 5.672, 11.388], [6.562, 4.777, 6.046], [3.1, 2.029, 10.46], [9.406, 1.3, 12.442], [8.579, 10.142, 9.466], [9.449, 0.382, 8.305], [4.343, 6.039, 6.37], [8.344, 2.953, 5.567], [4.554, 1.983, 11.184], [5.525, 2.672, 10.082], [3.874, 4.473, 14.477], [0.892, 5.282, 7.241], [4.426, 1.811, 6.328], [4.299, 2.592, 7.751], [5.72, 2.302, 5.48], [7.385, 1.716, 23.155], [0.362, 2.579, 19.557], [2.132, 0.572, 23.574], [0.391, 7.93, 19.412], [3.885, 1.722, 23.155], [5.599, 6.909, 19.187], [9.103, 0.143, 18.263], [2.129, 5.826, 23.582], [0.382, 2.976, 21.576], [9.132, 8.266, 23.524], [7.808, 6.81, 17.6], [7.442, 9.285, 17.961], [3.968, 2.78, 19.373], [5.637, 0.572, 23.578], [3.83, 4.25, 17.977], [2.084, 4.101, 19.919], [2.005, 9.959, 16.024], [7.324, 2.888, 19.442], [0.24, 1.354, 17.648], [0.38, 5.501, 21.768], [3.88, 6.976, 23.152], [2.187, 0.06, 18.012], [9.133, 9.633, 22.046], [6.955, 1.171, 15.205], [7.42, 7.877, 19.435], [2.105, 1.581, 19.511], [9.115, 5.327, 18.133], [9.151, 9.367, 19.907], [9.13, 5.824, 23.585], [0.382, 1.719, 23.155], [5.634, 9.637, 22.049], [5.65, 9.415, 19.879], [5.632, 5.828, 23.582], [3.922, 9.171, 17.854], [9.168, 6.815, 19.713], [5.635, 4.025, 19.982], [7.385, 0.251, 21.757], [5.632, 3.014, 23.529], [9.133, 3.01, 23.538], [2.132, 9.64, 22.046], [2.129, 8.267, 23.518], [0.381, 8.227, 21.565], [7.383, 6.973, 23.154], [0.381, 0.254, 21.76], [9.132, 4.383, 22.063], [7.392, 2.974, 21.576], [5.628, 8.268, 23.524], [9.151, 7.484, 14.755], [3.883, 8.228, 21.566], [5.728, 1.601, 19.41], [2.033, 5.135, 18.155], [2.088, 9.363, 19.798], [7.465, 4.116, 17.913], [5.593, 0.074, 18.05], [3.87, 1.241, 17.816], [7.387, 8.223, 21.568], [3.881, 5.5, 21.769], [8.221, 9.793, 14.834], [3.886, 0.254, 21.762], [5.632, 4.388, 22.06], [2.134, 3.013, 23.53], [9.054, 1.558, 19.661], [9.109, 4.115, 19.941], [9.429, 4.775, 16.143], [0.38, 6.975, 23.152], [0.324, 3.939, 18.111], [3.99, 8.039, 19.502], [9.131, 0.567, 23.576], [0.195, 9.232, 17.863], [7.384, 5.5, 21.768], [2.129, 4.386, 22.058], [3.884, 2.976, 21.573], [0.404, 6.532, 17.819], [5.779, 2.825, 15.078], [0.748, 7.86, 15.988], [5.736, 5.462, 17.398], [6.704, 0.958, 13.315], [4.264, 8.501, 15.176], [5.976, 7.057, 15.645], [1.785, 4.273, 16.144], [2.39, 6.821, 19.27], [2.994, 9.558, 13.378], [6.677, 10.128, 12.007], [7.368, 8.214, 16.136], [2.014, 0.52, 14.364], [5.808, 10.138, 16.017], [7.504, 1.229, 17.431], [0.029, 3.17, 16.223], [2.72, 6.643, 15.686], [8.077, 5.235, 14.381]]}, "structure_after_r2SCAN": {"cell_angstrom": [10.5, 10.5, 29.0], "elements": "O O O O O Si Si O Si Si Si Si O O O O O O Si O O O Si O Si Si O Si Si O O O O O O Si O O O O Si O O O O Si Si Si O O O Si Si Si O O O O O O O Si O O O Si O O Si Si O O Hf Hf O Hf Hf O Hf O O O O O Hf O O O O Hf O O Hf Hf Hf Hf Hf O Hf O O Hf Hf O O O O O O O O Hf O O Hf O Hf O O O O O Hf O O Hf O O O O O Hf O O O O Hf O Hf O O O Hf O O O Ca Ca O Ca O O O O Sc Sc Sc O O Sc O Ca", "tags": "111000101010110100111100010011000101110011101011010100111101110001110000212121122211121111122121111122212111222222222221211111122122211121121222111111111111111111", "positions_angstrom": [[7.466, 0.337, 10.302], [1.193, 7.819, 9.972], [10.382, 9.378, 13.183], [3.056, 2.138, 5.537], [9.836, 2.84, 7.83], [6.588, 8.017, 8.787], [8.964, 8.7, 13.732], [6.633, 6.939, 7.582], [2.713, 8.218, 9.562], [5.746, 5.693, 7.094], [4.423, 2.856, 14.12], [9.728, 3.36, 6.276], [9.819, 9.782, 10.555], [4.699, 0.277, 11.427], [7.892, 8.933, 8.632], [3.539, 8.376, 10.924], [4.562, 0.267, 6.704], [6.863, 2.815, 7.77], [7.895, 7.04, 11.306], [1.536, 3.248, 11.962], [4.679, 2.775, 12.497], [6.638, 7.471, 10.324], [1.737, 2.535, 6.371], [1.404, 1.349, 7.447], [3.181, 6.99, 6.95], [0.209, 6.524, 10.074], [0.522, 5.616, 8.779], [4.098, 9.515, 7.571], [10.338, -0.068, 11.908], [5.408, 8.742, 12.78], [2.936, 9.624, 8.723], [5.341, 8.984, 8.46], [10.031, 4.957, 6.401], [1.355, 0.58, 11.904], [1.696, 6.51, 6.549], [1.647, 1.959, 11.02], [1.416, 5.271, 13.706], [9.775, 3.798, 13.014], [3.284, 7.019, 8.585], [5.412, 4.876, 8.456], [4.078, 9.319, 12.119], [0.511, 1.888, 9.906], [7.715, 5.828, 12.258], [1.871, 3.975, 7.139], [3.398, 1.689, 14.483], [6.883, 3.196, 6.175], [0.68, 4.505, 12.497], [9.651, 2.226, 13.554], [3.531, 8.483, 6.448], [0.511, 1.85, 14.35], [0.426, 2.668, 5.415], [2.473, 5.025, 14.935], [5.512, 3.273, 8.57], [0.095, 1.511, 8.402], [9.178, 6.984, 10.278], [8.134, 8.436, 12.317], [8.6, 2.282, 14.769], [0.514, 5.602, 11.364], [6.562, 4.777, 6.046], [3.113, 1.962, 10.431], [9.38, 1.178, 12.353], [8.596, 10.127, 9.452], [9.449, 0.382, 8.305], [4.343, 6.039, 6.37], [8.344, 2.953, 5.567], [4.572, 1.922, 11.144], [5.538, 2.642, 10.062], [3.836, 4.369, 14.379], [0.892, 5.282, 7.241], [4.426, 1.811, 6.328], [4.299, 2.592, 7.751], [5.72, 2.302, 5.48], [7.321, 1.466, 22.953], [0.292, 2.369, 19.364], [2.068, 0.322, 23.372], [0.319, 7.709, 19.225], [3.82, 1.472, 22.953], [5.531, 6.695, 18.953], [9.05, -0.062, 18.096], [2.065, 5.576, 23.38], [0.317, 2.726, 21.374], [9.068, 8.015, 23.322], [7.751, 6.63, 17.398], [7.374, 9.106, 17.789], [3.9, 2.578, 19.181], [5.572, 0.322, 23.376], [3.766, 4.053, 17.786], [2.029, 3.874, 19.719], [1.964, 9.774, 15.864], [7.261, 2.653, 19.229], [0.169, 1.162, 17.47], [0.315, 5.251, 21.566], [3.815, 6.726, 22.95], [2.122, -0.145, 17.858], [9.068, 9.383, 21.844], [6.904, 1.079, 15.146], [7.352, 7.659, 19.236], [2.028, 1.359, 19.332], [9.039, 5.124, 17.958], [9.09, 9.128, 19.707], [9.065, 5.574, 23.383], [0.317, 1.468, 22.953], [5.569, 9.387, 21.848], [5.58, 9.172, 19.692], [5.567, 5.578, 23.38], [3.865, 8.961, 17.663], [9.091, 6.589, 19.536], [5.577, 3.795, 19.772], [7.32, 0.0, 21.555], [5.567, 2.764, 23.328], [9.068, 2.76, 23.336], [2.067, 9.389, 21.844], [2.064, 8.017, 23.316], [0.317, 7.977, 21.363], [7.318, 6.723, 22.952], [0.317, 0.004, 21.558], [9.067, 4.133, 21.861], [7.327, 2.723, 21.374], [5.564, 8.018, 23.322], [9.122, 7.389, 14.655], [3.818, 7.978, 21.364], [5.654, 1.368, 19.261], [1.974, 4.936, 17.965], [2.031, 9.135, 19.61], [7.396, 3.918, 17.719], [5.512, -0.138, 17.915], [3.802, 1.038, 17.65], [7.322, 7.972, 21.366], [3.817, 5.25, 21.567], [8.212, 9.717, 14.744], [3.821, 0.004, 21.56], [5.568, 4.138, 21.858], [2.069, 2.763, 23.328], [9.002, 1.319, 19.506], [9.035, 3.877, 19.738], [9.375, 4.607, 15.972], [0.316, 6.725, 22.95], [0.251, 3.758, 17.944], [3.925, 7.802, 19.308], [9.066, 0.317, 23.374], [0.145, 9.035, 17.686], [7.32, 5.25, 21.566], [2.065, 4.136, 21.857], [3.819, 2.726, 21.371], [0.332, 6.336, 17.642], [5.767, 2.772, 15.036], [0.705, 7.686, 15.841], [5.663, 5.24, 17.164], [6.672, 0.943, 13.251], [4.192, 8.365, 15.129], [5.931, 6.897, 15.452], [1.725, 4.041, 15.983], [2.321, 6.604, 19.095], [3.003, 9.437, 13.295], [6.716, 10.089, 11.973], [7.309, 8.065, 15.968], [2.012, 0.399, 14.249], [5.773, 9.99, 15.872], [7.45, 1.089, 17.324], [-0.05, 2.983, 16.084], [2.69, 6.422, 15.736], [7.968, 5.102, 14.279]]}, "run_times": ["melt and quench of 2 cells with the learned potential PET-MAD, 64 runs (162 atoms): 2,606 to 8,072 s each on 4 vCPUs (AMD EPYC, Intel Xeon).", "r²SCAN relaxation, 128 runs (162 atoms): 84 to 991 s each on 16 vCPUs (AMD EPYC, Intel Xeon).", "HSE06 single point, 4 runs (162 atoms): 425 to 813 s each on 16 vCPUs (AMD EPYC, Intel Xeon)."]}